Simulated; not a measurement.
{"formula": "Y8RhAg2", "space_group": "C2/m", "property": "magnetic ground state among collinear orders", "method": {"name": "r²SCAN", "program": "dft", "known_error": "On metals with no moment on V to Ni or in an f shell in our tests, it told rightly whether a magnet has a net moment or is an antiferromagnet in 4 of 7, gave moments to 7 of 18 that have no magnetic order, and made weak magnets' moments several times too large. Its competing phases and elements may have used any of our builds. Put on one zero, their energies agreed within 0.13 meV per atom in nine of ten, but about one magnetic run in fifty ended in another state."}, "notes": ["The moments are spins alone, and a site's is that within a sphere whose radius is about 0.4 of its atom's shortest bond.", "A label such as Y1 counts that element's sites, in the structure's order.", "The polarisation is averaged over about 0.1 eV."], "caution": "Some of these results are doubtful; see the notes after them.", "values": {"magnetic_order": "ferromagnetic", "kind_of_order_is_decided_in_this_method": false, "net_moment_μB_per_formula_unit": 0.95, "magnetisation_T": 0.037, "site_moments_μB": {"Y1": 0.11, "Y3": 0.04, "Y4": 0.04, "Rh": 0.05}, "spin_polarisation_at_fermi_level_percent": 15, "list_of_orders": [{"order": "parallel spins", "energy_meV_per_magnetic_atom": 0}, {"order": "no moments", "energy_meV_per_magnetic_atom": 13.8}]}, "structure": {"cell": {"a": 17.542, "b": 5.248, "c": 6.824, "beta": 107.63}, "sites": [["Y", "4i", 0.0892, 0, 0.4317], ["Y", "4i", 0.1607, 0, 0.9704], ["Y", "4i", 0.3003, 0, 0.6867], ["Y", "4i", 0.4711, 0, 0.2091], ["Rh", "2a", 0, 0, 0], ["Ag", "4i", 0.316, 0, 0.2803]], "relaxed_in": "r²SCAN", "starting_structure": "a calculated one from the Alexandria database"}, "ground_state": {"method": "r²SCAN", "program": "dft", "energy_above_hull_meV_per_atom": 43}, "notes_on_the_results": {"notes": ["By their coarse meshes of k-points, the list's energies can be several meV off.", "The magnetic order is undecided, since a rougher run with opposed spins, which are slight within the atomic spheres, ended near or below parallel spins and wasn't followed up. The values are for the lowest of the other states. DFT often gives a metal weak moments that the real one lacks, so this one's may not be real.", "No state is clearly lower than this one, of those found from seven collinear starts. The list's distances and energies, per magnetic atom, are from rougher runs with fewer k-points, on the structure relaxed from parallel spins. With the full k-points, and relaxed only where that promised a gain, the best other state lies 12.7 meV per magnetic atom higher. Most of the moment lies outside the spheres of the atoms that count as magnetic, so these energies aren't couplings between those atoms' spins. One rougher run, whose opposed spins are slight within the atomic spheres, ended 1.0 meV per magnetic atom above parallel spins, and isn't counted among the other states. So parallel spins may lead by less or not at all. The atoms that count as magnetic here are 1/4 of the Y."]}}